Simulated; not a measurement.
{"formula": "Cu2SeF", "space_group": "C2/m", "property": "plasma frequency and Fermi velocity", "method": {"name": "r²SCAN", "program": "The DFT code and BoltzTraP2 26.3.1", "known_error": "In our tests on 28 metals, its plasma frequencies missed the measured ones by 13% in the median and were mostly too high, most of all in the magnets Fe and FeSn, at 1.7 and 2.6 times the measured."}, "notes": ["BoltzTraP2 interpolated the bands from 524 irreducible k-points. The sums over the Fermi surface are at 300 K, without spin–orbit coupling. The plasma frequency is Drude's, unscreened. All electrons are taken to have one mean free path λ, which isn't calculated. Correlations that make electrons heavier are left out."], "values": {"plasma_frequency_eV": 3.34, "rms_fermi_velocity_1e5_m_per_s": 3.99, "resistivity_times_mean_free_path_1e-16_ohm_m2": 18.3, "lowest_plasma_frequency_eV": 1.42, "highest_plasma_frequency_eV": 4.22, "resistivity_times_mean_free_path_along_best_axis_1e-16_ohm_m2": 11.5, "resistivity_times_mean_free_path_along_worst_axis_1e-16_ohm_m2": 76.5}, "structure": {"cell": {"a": 12.494, "b": 4.096, "c": 5.086, "beta": 113.21}, "sites": [["Cu", "4i", 0.1254, 0, 0.377], ["Cu", "4i", 0.3094, 0, 0.0201], ["Se", "4i", 0.095, 0, 0.8419], ["F", "4i", 0.3286, 0, 0.5885]], "relaxed_in": "r²SCAN", "starting_structure": "a calculated one from the Alexandria database"}, "ground_state": {"method": "r²SCAN", "program": "dft", "energy_above_hull_meV_per_atom": 101, "magnetic_order": "none"}, "notes_on_the_results": {"notes": ["The plasma frequency is 4.22 eV along c, 3.68 along b and 1.42 normal to the bc plane, with a root mean square of 3.34. On their own k-mesh, these sums have 0.40 states per eV and atom at the Fermi level.", "The resistivity times λ is 11.5 × 10⁻¹⁶ Ω m² along c, 15.8 along b and 76.5 normal to the bc plane, with a harmonic mean of 18.3."]}, "run_times": {"this_property": ["r²SCAN single point with band energies, 3 runs (8 atoms, 384 k-points): from 11 s (bands at 164 k-points) to 16 s (bands at 524 k-points) on 16 vCPUs (AMD EPYC), summing to 41 s.", "BoltzTraP2, band interpolation and Boltzmann transport, 2 runs (8 atoms): 3 s (3 bands, 164 irreducible k-points) and 4 s (4 bands, 524 irreducible k-points) on 4 vCPUs (Intel Xeon).", "Together these used 11 vCPU-minutes."]}}